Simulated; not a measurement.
{"formula": "MgCdSe2", "space_group": "Cm", "property": "Seebeck coefficient against doping and temperature", "of": {"carriers": "electrons"}, "method": {"name": "Boltzmann equation at a constant relaxation time, on HSE06's bands with spin–orbit coupling, as our own script fitted them to its levels and r²SCAN's", "program": "The DFT code and BoltzTraP2 26.3.1", "known_error": "In our only tests with gaps over 1 eV in r²SCAN, on three oxides and TiCoSb, whose gaps reach 2.2 eV, it fell short of all 14 measured coefficients, typically by a third."}, "notes": ["BoltzTraP2 interpolated the bands from 175 k-points that symmetry leaves distinct, and misses further points near the edges by about 1 meV.", "Each mass is that of one parabolic band with as many electrons and the same conductivity or Seebeck coefficient.", "The values without an axis are for grains of all orientations side by side. In so low a symmetry the axes are the conductivity's principal ones, which are found anew at each doping and temperature.", "While one sign of carrier conducts, the coefficient depends on how the relaxation time changes with energy, and not on its length. The second set of values has scattering in proportion to the density of states, which in doped crystals missed measurements by more, nearly always falling short, and sometimes had the wrong sign.", "The highest power factor is sought among the dopings of 10¹⁷ to 10²¹ per cm³ that give the coefficient the carriers' own sign, and leave the Fermi level within 0.5 eV of the gap.", "Doping only moves the Fermi level in the static crystal's bands, which is crude at 10²¹ per cm³. Phonon drag and polarons are left out, and whether the crystal can be so doped or so heated isn't calculated.", "The remaining notes are on the crystal's structure and ground state.", "The gap in r²SCAN+rVV10 is typically 20 to 30% too narrow, by our tests."], "caution": "Some of these results are doubtful; see the notes after them.", "values": {"net_doping_per_cm3": [1e+18, 1e+19, 1e+20, 1e+21], "seebeck_coefficient_microvolt_per_K": {"300 K": [-268, -103, -27, null], "600 K": [-358, -174, -53, null], "900 K": [-413, -222, -78, null]}, "seebeck_coefficient_with_scattering_by_density_of_states_microvolt_per_K": {"300 K": [-220, -69, -10, null], "600 K": [-306, -127, -23, null], "900 K": [-357, -170, -37, null]}, "seebeck_coefficient_by_axis_microvolt_per_K": {"best conducting": {"300 K": [-268, -103, -26, null], "600 K": [-358, -174, -53, null], "900 K": [-413, -222, -78, null]}, "second": {"300 K": [-268, -103, -27, null], "600 K": [-358, -174, -53, null], "900 K": [-413, -222, -78, null]}, "third": {"300 K": [-268, -103, -27, null], "600 K": [-358, -174, -53, null], "900 K": [-413, -223, -78, null]}}, "conductivity_over_relaxation_time_1e18_per_ohm_m_s": {"300 K": [0.16, 1.5, 12, null], "600 K": [0.15, 1.5, 12, null], "900 K": [0.14, 1.4, 12, null]}, "conductivity_over_relaxation_time_by_axis_1e18_per_ohm_m_s": {"best conducting": {"300 K": [0.17, 1.6, 13, null], "600 K": [0.16, 1.6, 13, null], "900 K": [0.15, 1.5, 13, null]}, "second": {"300 K": [0.16, 1.5, 12, null], "600 K": [0.15, 1.4, 12, null], "900 K": [0.14, 1.4, 12, null]}, "third": {"300 K": [0.15, 1.4, 12, null], "600 K": [0.14, 1.4, 11, null], "900 K": [0.14, 1.3, 11, null]}}, "fermi_level_above_the_conduction_band_bottom_eV": {"300 K": [-0.01, 0.09, 0.4, null], "600 K": [-0.08, 0.07, 0.39, null], "900 K": [-0.18, 0.02, 0.38, null]}, "conductivity_mass_in_electron_masses": {"300 K": [0.18, 0.18, 0.23, null], "600 K": [0.19, 0.19, 0.23, null], "900 K": [0.2, 0.2, 0.24, null]}, "seebeck_mass_in_electron_masses": {"300 K": [0.17, 0.17, 0.19, null], "600 K": [0.17, 0.18, 0.19, null], "900 K": [0.18, 0.18, 0.19, null]}, "highest_power_factor_over_relaxation_time_1e10_W_per_m_K2_s": {"300 K": 1.7, "600 K": 4.6, "900 K": 8.2}, "doping_at_that_power_factor_per_cm3": {"300 K": 6e+18, "600 K": 2e+19, "900 K": 3e+19}, "seebeck_coefficient_at_that_power_factor_microvolt_per_K": {"300 K": -133, "600 K": -134, "900 K": -137}, "gap_of_these_bands_eV": 2.4}, "structure": {"cell": {"a": 15.682, "b": 4.265, "c": 7.363, "beta": 117.87}, "sites": [["Mg", "2a", 0, 0, 0], ["Mg", "2a", 0.2528, 0, 0.5879], ["Cd", "2a", 0.5027, 0, 0.5003], ["Cd", "2a", 0.7496, 0, 0.081], ["Se", "2a", 0.0674, 0, 0.392], ["Se", "2a", 0.3123, 0, 0.3175], ["Se", "2a", 0.5588, 0, 0.899], ["Se", "2a", 0.814, 0, 0.8071]], "relaxed_in": "r²SCAN+rVV10", "starting_structure": "a calculated one from the Alexandria database"}, "ground_state": {"method": "r²SCAN+rVV10", "program": "dft", "energy_above_hull_meV_per_atom": 12, "magnetic_order": "none"}, "notes_on_the_results": {"notes": ["The bands are r²SCAN's, corrected by a fit to HSE06's own levels at 38 k-points. Near the edges the fit misses a point that is left out of it by about 2 meV, on average.", "The bands have a gap of 2.40 eV, against a gap of 2.00 eV in r²SCAN with spin–orbit coupling.", "Within 0.3 eV of their bottom, the conduction bands have minima at Γ (one valley).", "A null Seebeck coefficient at one doping is where the Fermi level would lie over 0.5 eV beyond the gap, which wasn't calculated."]}, "run_times": {"this_property": ["r²SCAN single point, 2 runs (8 atoms): 11 s (48 k-points) and 26 s (200 k-points) on 4 vCPUs (AMD EPYC).", "r²SCAN single point with band energies, 2 runs (8 atoms, 48 k-points): 12 s (bands at 5 k-points) and 23 s (bands at 91 k-points) on 4 vCPUs (AMD EPYC).", "r²SCAN+SOC single point with band energies, 5 runs (8 atoms, 48 k-points): from 10 s (bands at 7 k-points) to 55 s (bands at 58 k-points) on 16 vCPUs, summing to 2.1 min.", "Gaussian-process model of a hybrid's correction to the bands, 3 runs: 2 s each on 4 vCPUs (AMD EPYC), summing to 6 s.", "HSE06+SOC single point with band energies, 2 runs (8 atoms, 16 k-points, light settings): 77 s (bands at 13 k-points) and 3.0 min (bands at 18 k-points) on 16 vCPUs.", "BoltzTraP2, band interpolation and Boltzmann transport (8 atoms, 14 bands, 175 irreducible k-points): 26 s on 4 vCPUs (AMD EPYC).", "BoltzTraP2, band interpolation and search for valleys (8 atoms, 14 bands, 175 irreducible k-points): 16 s on 4 vCPUs (AMD EPYC).", "Together these used 1.8 vCPU-hours."]}}